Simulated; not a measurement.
{"formula": "CoMnP4O12", "space_group": "C2/c", "property": "refractive index and optical absorption", "method": {"name": "r²SCAN+U by independent particles, moved to HSE06's gap, without excitons, local fields, phonons or spin–orbit coupling", "program": "dft", "known_error": "We have no test on magnets, and in our tests on 54 other crystals with direct gaps over 1.2 eV, it missed the refractive index measured below the gap by 3% on average."}, "notes": ["In a magnet one shift for all transitions is crude, and those within an ion's own shell, which colour many such crystals, are missing.", "The onsets share the error of HSE06's gap. In our tests on 44 magnetic insulators of 3d metals, HSE06 missed the measured gap, mostly an edge of absorption, by 0.7 eV on average, and was usually too wide.", "The remaining notes are on the crystal's structure and ground state.", "In our tests on oxides, the gap in r²SCAN with a U missed measured ones by 0.5 eV on average, and was about as often too wide as too narrow.", "r²SCAN+U can choose the wrong magnetic order, or give one to a crystal that really has none."], "caution": "Some of these results are doubtful; see the notes after them.", "structure": {"cell": {"a": 11.941, "b": 8.427, "c": 10.002, "beta": 118.78}, "sites": [["Co", "4c", 0.25, 0.25, 0], ["Mn", "4e", 0, 0.5498, 0.25], ["P", "8f", 0.0078, 0.2317, 0.4757], ["P", "8f", 0.1948, 0.0057, 0.6971], ["O", "8f", 0.0357, 0.3736, 0.4116], ["O", "8f", 0.0505, 0.2507, 0.9207], ["O", "8f", 0.0794, 0.1131, 0.1605], ["O", "8f", 0.1372, 0.1327, 0.5619], ["O", "8f", 0.2047, 0.4177, 0.8235], ["O", "8f", 0.2331, 0.0795, 0.8463]], "relaxed_in": "r²SCAN+U (U = 2.3 eV on Co and 1.7 eV on Mn)", "starting_structure": "a guess, made by putting other elements into another crystal's structure, and relaxing or resizing it with learned potentials"}, "values": {"refractive_index_at_long_wavelengths": 1.62, "electronic_permittivity": 2.62, "refractive_index_at_589_nm": 1.63, "refractive_index_at_589_nm_by_polarisation": {"at 40° from a": 1.62, "along b": 1.63, "at 11° from c": 1.64}, "birefringence_at_long_wavelengths": 0.026, "birefringence_at_589_nm": 0.027, "abbe_number": 74, "onset_of_direct_absorption_at_1_per_μm_eV": 5.89, "onset_above_band_gap_eV": 1.06, "onset_of_direct_absorption_at_10_per_μm_eV": 8.23, "direct_absorption_at_589_nm_per_μm": 0, "efficiency_of_an_ideal_solar_cell_0.5_μm_thick_by_direct_absorption_percent": 0.0}, "ground_state": {"method": "r²SCAN+U", "program": "dft", "energy_above_hull_meV_per_atom": 0, "magnetic_order": "antiferromagnetic"}, "notes_on_the_results": {"notes": ["Every transition is moved up by 1.36 eV, which makes the least direct gap 4.82 eV, as in HSE06. That is also its band gap.", "The transition across r²SCAN+U's least direct gap is forbidden or nearly so: its Kane energy 2|p|²/m is under 0.01 eV. No transition at that point up to 3.0 eV higher has a mean Kane energy of 1 eV.", "Direct absorption that is under 1 per μm, but can still matter in a thick piece, begins at the least direct gap of 4.82 eV.", "Some polarisation reaches 1 per μm at 4.85 eV, but from 5.05 to 5.86 eV none does, and only at 6.55 eV do they all. The first polarisation lies at 24° from c and the last at 28° from a, 8° apart. In between, the strongest absorption falls back to 0.00 per μm, at 5.66 eV.", "Up to 12 eV, the mean ε₂, smoothed, has peaks of 0.34 at 7.2 eV and 3.4 at 11.4 eV.", "A weaker band lies below the main absorption, and the onset at 1 per μm may be either's."]}, "run_times": {"this_property": ["HSE06 single point with band energies (72 atoms, 8 k-points, bands at 4 k-points, spin-polarised): 2.4 min on 32 vCPUs (AMD EPYC).", "r²SCAN+U single point with independent-particle optics (72 atoms, 60 k-points, 237 empty bands, spin-polarised): 41 min on 32 vCPUs (AMD EPYC).", "r²SCAN+U single point with independent-particle optics (72 atoms, 60 k-points, 1 k-point for the optics, 147 empty bands, spin-polarised): 9.6 min on 16 vCPUs (AMD EPYC).", "Together these used 26 vCPU-hours."]}}